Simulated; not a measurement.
{"formula": "FePO4", "space_group": "Pbca", "property": "a calculation that gave no result", "of": {"calculation": "magnetocrystalline anisotropy", "settings": {"functional": "r2SCAN", "self-consistent": false}}, "method": {"name": "magnetocrystalline anisotropy, for the crystal as relaxed in r²SCAN+U (U = 2.5 eV on Fe)", "program": "dft"}, "notes": ["The remaining notes are on the crystal's structure and ground state.", "A real form can lie above another if it is made at high pressure or temperature. DFT can also misrank two forms, as r²SCAN puts rutile above anatase, and hcp Co above bcc.", "In our tests on oxides, the gap in r²SCAN with a U missed measured ones by 0.5 eV on average, and was about as often too wide as too narrow.", "r²SCAN+U can choose the wrong magnetic order, or give one to a crystal that really has none."], "caution": "The crystal's structure or ground state is in some doubt; see the notes after the results.", "structure": {"cell": {"a": 8.724, "b": 9.284, "c": 9.416}, "sites": [["Fe", "8c", 0.0688, 0.2126, 0.1015], ["P", "8c", 0.1179, 0.6166, 0.6774], ["O", "8c", 0.0202, 0.1578, 0.9161], ["O", "8c", 0.1029, 0.6954, 0.8199], ["O", "8c", 0.1178, 0.0463, 0.204], ["O", "8c", 0.2325, 0.1586, 0.6033]], "relaxed_in": "r²SCAN+U (U = 2.5 eV on Fe)", "starting_structure": "a measured one from the Crystallography Open Database"}, "ground_state": {"method": "r²SCAN+U", "program": "dft", "energy_above_hull_meV_per_atom": 30, "magnetic_order": "antiferromagnetic"}, "notes_on_the_results": {"notes": ["The anisotropy is not settled, since the spins' response to spin–orbit coupling comes out unstable. An unstable response may be the method's fault, or the calculated collinear order may be no minimum.", "The remaining notes are on the crystal's structure and ground state.", "The crystal lies 30 meV per atom above another structure of this formula, one from the Materials Project in space group P-1.", "Another structure of this formula, a measured one (COD 1518115) in space group P3_121, lies 13 meV per atom below the crystal."]}, "run_times": {"this_calculation": ["r²SCAN single point with force-theorem magnetic anisotropy, stopped by an error, 3 runs (48 atoms, 3×3×3 k-mesh, spin-polarised): 5.0 to 8.0 min each on 16 vCPUs (Intel Xeon), summing to 19 min."]}}